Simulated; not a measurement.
{"formula": "Lu2PoO2", "space_group": "I4/mmm", "property": "refractive index and optical absorption", "method": {"name": "r²SCAN with spin–orbit coupling, by independent particles, with the shift that would give HSE06's gap without the coupling, and without excitons, local fields or phonons", "program": "dft", "known_error": "In our tests it missed 15 measured gaps of compounds of Tl, Pb or Bi by 0.4 eV on average, mostly too low, and eight refractive indices were 4% too high."}, "notes": ["Each transition is smeared by 0.1 eV, which limits how well an onset is placed.", "r²SCAN puts lutetium's filled 4f level too high, so it may form the valence top here or mix into it, where a real crystal's doesn't.", "The remaining notes are on the crystal's structure and ground state.", "Nearly all the compounds of Po from which the hull is built are copies of like elements' compounds, so a missing competing phase is likelier than usual.", "With spin–orbit coupling a gap in r²SCAN is usually too narrow, so it needn't be nearer the real one than the gap without."], "caution": "Some of these results are doubtful; see the notes after them.", "values": {"refractive_index_at_long_wavelengths": 2.83, "electronic_permittivity": 8.03, "refractive_index_at_589_nm": 3.11, "refractive_index_at_589_nm_by_polarisation": {"across c": 3.31, "along c": 2.67}, "birefringence_at_long_wavelengths": 0.462, "birefringence_at_589_nm": 0.635, "abbe_number": null, "onset_of_direct_absorption_at_1_per_μm_eV": 1.47, "onset_above_band_gap_eV": 0.79, "onset_of_direct_absorption_at_10_per_μm_eV": 2.51, "direct_absorption_at_589_nm_per_μm": 5.5, "efficiency_of_an_ideal_solar_cell_0.5_μm_thick_by_direct_absorption_percent": 10.6}, "structure": {"cell": {"a": 3.887, "c": 12.398}, "sites": [["Lu", "4e", 0, 0, 0.3338], ["Po", "2a", 0, 0, 0], ["O", "4d", 0, 0.5, 0.25]], "relaxed_in": "r²SCAN", "starting_structure": "a guess, made by putting other elements into another crystal's structure, with its cell estimated from like compounds, by learned potentials and a fit to DFT's volumes"}, "ground_state": {"method": "r²SCAN", "program": "dft", "energy_above_hull_meV_per_atom": 0, "magnetic_order": "none"}, "notes_on_the_results": {"notes": ["Every transition is moved up by 0.18 eV, which without the coupling would make the least direct gap 2.18 eV, as in HSE06. The coupling narrows r²SCAN's least direct gap by 0.71 eV, to 1.29 eV, which the shift makes 1.47 eV. It narrows r²SCAN's band gap by 0.12 eV, and the same change turns the 0.80 eV in HSE06 into 0.69 eV.", "Some polarisation reaches 1 per μm at 1.47 eV, and at 2.94 eV all of them do, a spread of 1.47 eV. By axis, it is first reached at 1.47 eV across c and 2.94 eV along c.", "Up to 8 eV, the mean ε₂, smoothed by 0.1 eV, has peaks of 8.7 at 3.5 eV and 9.8 at 5.5 eV.", "Light of 589 nm lies above the direct gap, so the index there is the real part of a complex one, which we haven't tested and which can change fast with the wavelength. The mean index rises by 0.1957 from 656 to 486 nm, for an Abbe number of 10.8, which doesn't count, since the crystal absorbs at or near those wavelengths.", "Sunlight (AM1.5G) offers 61.0 mA/cm² above the band gap of 0.69 eV, of which a film 500 nm thick on a mirror, with no reflection at its front, absorbs 29.4 by direct transitions. With only the radiative loss of a perfect absorber with that gap, a film's efficiency would be 10.6%. With so indirect a gap a real film also absorbs with a phonon's help, as silicon does, and could be far more efficient.", "Without the coupling, by the same functional and shift, absorption would reach 1 per μm at 2.18 eV, which is 1.38 eV above its band gap of 0.80 eV; the spread between polarisations would be 1.24 eV; the index at 589 nm would be 3.25; a film's efficiency would be 4.8%.", "The onsets share the error of HSE06's gap. In our tests on 27 semiconductors to which it gave under 1 eV, HSE06 missed the measured gap by 0.2 eV on average.", "The remaining notes are on the crystal's structure and ground state.", "Spin–orbit coupling narrows the gap in r²SCAN little, if at all. In our tests on such compounds of Pb, Bi or Po, that gap was typically 20 to 30% narrower than HSE06's, which may itself be too wide."]}, "run_times": {"this_property": ["r²SCAN single point (5 atoms, 100 k-points): 6 s on 4 vCPUs (Intel Xeon).", "HSE06 single point with band energies (5 atoms, 147 k-points, bands at 5 k-points): 47 s on 16 vCPUs (Intel Xeon).", "r²SCAN+SOC single point with band energies (5 atoms, 147 k-points, with a search for the band edges over many further k-points): 44 s on 16 vCPUs (Intel Xeon).", "r²SCAN+SOC single point with independent-particle optics (5 atoms, 512 k-points, 32,768-point k-mesh for the optics, 60 empty bands): 31 min on 32 vCPUs (Intel Xeon).", "r²SCAN single point with independent-particle optics (5 atoms, 512 k-points, 32,768-point k-mesh for the optics, 30 empty bands): 7.5 min on 16 vCPUs (Intel Xeon).", "r²SCAN single point with independent-particle optics (5 atoms, 400 k-points, 30 empty bands, k·p interpolation between the k-points): 7.3 min on 4 vCPUs (Intel Xeon).", "Together these used 19 vCPU-hours."]}}